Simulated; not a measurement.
{"formula": "Li3AsSe4", "space_group": "Pmn2_1", "property": "refractive index and optical absorption", "method": {"name": "r²SCAN by independent particles, moved to HSE06's gap, without excitons, local fields, phonons or spin–orbit coupling", "program": "dft", "known_error": "In our tests on 54 crystals with direct gaps over 1.2 eV, it missed the refractive index measured below the gap by 3% on average, while Abbe numbers were about a quarter too high, and absorption near the edge was often only half the measured."}, "notes": ["The onsets share the error of HSE06's gap. In our tests on 150 semiconductors to which it gave 1 to 4 eV, HSE06 missed the measured gap by 0.3 eV on average, and was up to about 1 eV too narrow in ionic ones.", "Coordinates of k are in the reciprocal axes of the conventional cell.", "The remaining notes are on the crystal's structure and ground state.", "The gap in r²SCAN is typically 20 to 30% too narrow, by our tests."], "values": {"refractive_index_at_long_wavelengths": 2.26, "electronic_permittivity": 5.12, "refractive_index_at_589_nm": 2.45, "refractive_index_at_589_nm_by_polarisation": {"along a": 2.42, "along b": 2.48, "along c": 2.45}, "birefringence_at_long_wavelengths": 0.036, "birefringence_at_589_nm": 0.057, "abbe_number": null, "onset_of_direct_absorption_at_1_per_μm_eV": 2.67, "onset_above_band_gap_eV": 0.31, "onset_of_direct_absorption_at_10_per_μm_eV": 2.89, "direct_absorption_at_589_nm_per_μm": 0, "efficiency_of_an_ideal_solar_cell_0.5_μm_thick_by_direct_absorption_percent": 8.5}, "structure": {"cell": {"a": 8.272, "b": 7.016, "c": 6.637}, "sites": [["Li", "2a", 0, 0.1472, 0], ["Li", "4b", 0.2421, 0.3153, 0.4859], ["As", "2a", 0, 0.8196, 0.4875], ["Se", "2a", 0, 0.1306, 0.6078], ["Se", "2a", 0, 0.8072, 0.1361], ["Se", "4b", 0.2307, 0.6634, 0.6027]], "relaxed_in": "r²SCAN", "starting_structure": "a calculated one from the Alexandria database"}, "ground_state": {"method": "r²SCAN", "program": "dft", "energy_above_hull_meV_per_atom": 15, "magnetic_order": "none"}, "notes_on_the_results": {"notes": ["Every transition is moved up by 0.68 eV, which makes the least direct gap 2.46 eV, as in HSE06. The band gap in HSE06 is 2.36 eV, and without phonons nothing is absorbed between the two.", "The transition across r²SCAN's least direct gap, at a point near k = (0, 0, 0.37), is forbidden or nearly so: its Kane energy 2|p|²/m is under 0.01 eV. The first transition at that point whose mean Kane energy is 1 eV or more lies 0.81 eV higher.", "Some polarisation reaches 1 per μm at 2.65 eV, and at 2.76 eV all of them do, a spread of 0.11 eV. By axis, it is first reached at 2.65 eV along a, 2.66 eV along b and 2.76 eV along c.", "Up to 9 eV, the mean ε₂, smoothed by 0.1 eV, has peaks of 3.9 at 3.3 eV, 7.6 at 5.5 eV and 7.6 at 6.5 eV.", "The mean index rises by 0.2371 from 656 to 486 nm, for an Abbe number of 6.1, which doesn't count, since the crystal absorbs at or near those wavelengths.", "Sunlight (AM1.5G) offers 8.0 mA/cm² above the band gap of 2.36 eV, of which a film 500 nm thick on a mirror, with no reflection at its front, absorbs 4.5 by direct transitions. With only the radiative loss of a perfect absorber with that gap, a film's efficiency would be 8.5%."]}, "run_times": {"this_property": ["HSE06 single point with band energies (16 atoms, 36 k-points, bands at 10 k-points): 70 s on 16 vCPUs (Intel Xeon).", "r²SCAN single point with independent-particle optics (16 atoms, 48 k-points, 24-point k-mesh for the optics, 159 bands, k·p interpolation between the k-points): 1.7 min on 4 vCPUs (Intel Xeon).", "r²SCAN single point with independent-particle optics (16 atoms, 48 k-points, 1 k-point for the optics, 28 empty bands): 43 s on 4 vCPUs (Intel Xeon).", "Together these used 28 vCPU-minutes."]}}